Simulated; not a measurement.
{"formula": "BiHfSbO6", "space_group": "P-31c", "property": "infrared spectrum", "method": {"name": "r²SCAN, from the harmonic vibrations at Γ and the Born charges", "program": "dft", "known_error": "In our tests of r²SCAN on 200 measured infrared and Raman lines of 41 crystals, half of the frequencies were within 1.6% and nine in ten within 7%, soft ones worst, but no intensity was compared with a measurement."}, "notes": ["By symmetry, the optical modes are 3A1g + 8Eg, seen in Raman spectra alone; 5A2u + 9Eu, seen in infrared spectra alone; and 4A1u + 5A2g, seen in neither.", "Only a few kinds of bond are examined in naming a mode's motion, so it may also stretch others.", "The lines are at their harmonic, transverse frequencies. Stability away from Γ wasn't calculated. Intensities are areas, averaged over directions and for a mole of the formula as it's written. A relative one has the largest as 100, and is null where symmetry forbids the line. Brackets give the direction of the field that is absorbed. Only the main shares of the kinetic energy are given.", "The values leave out spin–orbit coupling.", "The remaining notes are on the crystal's structure and ground state.", "With spin–orbit coupling a gap in r²SCAN is usually too narrow, so it needn't be nearer the real one than the gap without."], "values": {"infrared_active_lines": 14, "strongest_line_cm-1": 384, "its_intensity_km_per_mol": 2737, "total_intensity_km_per_mol": 9879, "highest_polar_longitudinal_frequency_cm-1": 674, "lines": [{"frequency_cm-1": 74, "symmetry": "Eu (⊥ c)", "relative_intensity": 1, "raman_active": false, "kinetic_energy": "Bi 97%"}, {"frequency_cm-1": 85, "symmetry": "Eg", "relative_intensity": null, "raman_active": true, "kinetic_energy": "Hf 53%, Sb 28%, O 19%"}, {"frequency_cm-1": 86, "symmetry": "Eu (⊥ c)", "relative_intensity": 22, "raman_active": false, "kinetic_energy": "Bi 65%, Hf 15%"}, {"frequency_cm-1": 88, "symmetry": "A2g", "relative_intensity": null, "raman_active": false, "kinetic_energy": "Hf 92%"}, {"frequency_cm-1": 92, "symmetry": "A2u (∥ c)", "relative_intensity": 15, "raman_active": false, "kinetic_energy": "Sb 37%, Bi 34%, O 24%"}, {"frequency_cm-1": 107, "symmetry": "A2u (∥ c)", "relative_intensity": 4, "raman_active": false, "kinetic_energy": "Hf 57%, Bi 30%"}, {"frequency_cm-1": 123, "symmetry": "A2g", "relative_intensity": null, "raman_active": false, "kinetic_energy": "Sb 73%, O 26%"}, {"frequency_cm-1": 138, "symmetry": "A1u", "relative_intensity": null, "raman_active": false, "kinetic_energy": "Bi 99%"}, {"frequency_cm-1": 178, "symmetry": "Eu (⊥ c)", "relative_intensity": 3, "raman_active": false, "kinetic_energy": "O 83%"}, {"frequency_cm-1": 179, "symmetry": "A2u (∥ c)", "relative_intensity": 11, "raman_active": false, "kinetic_energy": "O 95%"}, {"frequency_cm-1": 210, "symmetry": "Eg", "relative_intensity": null, "raman_active": true, "kinetic_energy": "O 54%, Hf 24%, Sb 22%"}, {"frequency_cm-1": 237, "symmetry": "Eu (⊥ c)", "relative_intensity": 40, "raman_active": false, "kinetic_energy": "O 44%, Hf 42%"}, {"frequency_cm-1": 264, "symmetry": "Eg", "relative_intensity": null, "raman_active": true, "kinetic_energy": "O 70%, Hf 20%"}, {"frequency_cm-1": 278, "symmetry": "A1u", "relative_intensity": null, "raman_active": false, "kinetic_energy": "O 100%"}, {"frequency_cm-1": 295, "symmetry": "A2g", "relative_intensity": null, "raman_active": false, "kinetic_energy": "O 87%"}, {"frequency_cm-1": 304, "symmetry": "Eu (⊥ c)", "relative_intensity": 24, "raman_active": false, "kinetic_energy": "O 66%, Sb 32%"}, {"frequency_cm-1": 320, "symmetry": "Eg", "relative_intensity": null, "raman_active": true, "kinetic_energy": "O 72%, Sb 27%"}, {"frequency_cm-1": 342, "symmetry": "A1g", "relative_intensity": null, "raman_active": true, "kinetic_energy": "O 100%"}, {"frequency_cm-1": 384, "symmetry": "Eu (⊥ c)", "relative_intensity": 100, "raman_active": false, "kinetic_energy": "O 87%"}, {"frequency_cm-1": 404, "symmetry": "A2u (∥ c)", "relative_intensity": 74, "raman_active": false, "kinetic_energy": "O 66%, Sb 24%", "motion": "stretches Hf–O"}, {"frequency_cm-1": 457, "symmetry": "Eg", "relative_intensity": null, "raman_active": true, "kinetic_energy": "O 94%", "motion": "stretches Hf–O"}, {"frequency_cm-1": 458, "symmetry": "Eu (⊥ c)", "relative_intensity": 29, "raman_active": false, "kinetic_energy": "O 98%", "motion": "stretches Hf–O and Sb–O"}, {"frequency_cm-1": 494, "symmetry": "Eu (⊥ c)", "relative_intensity": 12, "raman_active": false, "kinetic_energy": "O 99%", "motion": "stretches Hf–O"}, {"frequency_cm-1": 499, "symmetry": "Eg", "relative_intensity": null, "raman_active": true, "kinetic_energy": "O 100%", "motion": "stretches Hf–O"}, {"frequency_cm-1": 511, "symmetry": "A2g", "relative_intensity": null, "raman_active": false, "kinetic_energy": "O 97%", "motion": "stretches Hf–O"}, {"frequency_cm-1": 517, "symmetry": "Eg", "relative_intensity": null, "raman_active": true, "kinetic_energy": "O 97%", "motion": "stretches Sb–O"}, {"frequency_cm-1": 540, "symmetry": "A2u (∥ c)", "relative_intensity": 6, "raman_active": false, "kinetic_energy": "O 95%", "motion": "stretches Sb–O"}, {"frequency_cm-1": 565, "symmetry": "Eu (⊥ c)", "relative_intensity": 19, "raman_active": false, "kinetic_energy": "O 94%", "motion": "stretches Sb–O"}, {"frequency_cm-1": 605, "symmetry": "Eg", "relative_intensity": null, "raman_active": true, "kinetic_energy": "O 94%", "motion": "stretches Sb–O"}, {"frequency_cm-1": 637, "symmetry": "A1u", "relative_intensity": null, "raman_active": false, "kinetic_energy": "O 99%"}, {"frequency_cm-1": 645, "symmetry": "A1g", "relative_intensity": null, "raman_active": true, "kinetic_energy": "O 100%", "motion": "stretches Hf–O"}, {"frequency_cm-1": 649, "symmetry": "A1g", "relative_intensity": null, "raman_active": true, "kinetic_energy": "O 100%", "motion": "stretches Sb–O"}, {"frequency_cm-1": 654, "symmetry": "A1u", "relative_intensity": null, "raman_active": false, "kinetic_energy": "O 100%", "motion": "stretches Hf–O and Sb–O"}, {"frequency_cm-1": 655, "symmetry": "A2g", "relative_intensity": null, "raman_active": false, "kinetic_energy": "O 85%", "motion": "stretches Sb–O"}]}, "structure": {"cell": {"a": 5.406, "c": 9.839}, "sites": [["Bi", "2b", 0, 0, 0], ["Hf", "2c", "1/3", "2/3", 0.25], ["Sb", "2d", "2/3", "1/3", 0.25], ["O", "12i", 0.0133, 0.3714, 0.6392]], "relaxed_in": "r²SCAN", "starting_structure": "a calculated one from the Alexandria database"}, "ground_state": {"method": "r²SCAN", "program": "dft", "energy_above_hull_meV_per_atom": 78, "magnetic_order": "none"}, "notes_on_the_results": {"notes": ["The Born charges, as means over directions and each element's atoms, are 5.12 for Bi, 5.23 for Hf, 4.95 for Sb and −2.55 for O. A line's dipole needn't follow from the mean Born charges, since their principal values run from −3.85 to −1.16 for O.", "The remaining notes are on the crystal's structure and ground state.", "Without spin–orbit coupling, a wide gap in r²SCAN of an oxide of Bi is typically within about 10% of the measured edge of absorption."]}, "run_times": {"this_property": ["r²SCAN DFPT Γ-point phonons, permittivity and Born charges with their ground state (18 atoms, 75 k-points, further k-points of its own for the field's response): 77 s on 16 vCPUs (Intel Xeon)."]}}